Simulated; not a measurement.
{"formula": "Ag2Sc2HfS6", "space_group": "P-31m", "property": "point defect", "of": {"defect": "S vacancy"}, "method": {"name": "DD-RSH-CAM supercell at one k-point, with the atoms held where r²SCAN left them after a search in PBEsol, and corrected for its size", "program": "VASP 6.6.1, with our DFT code for the band gap and the permittivities, our DFT code for the step to the valence-band top, and pydefect 0.10.1 for the correction", "known_error": "Seven anion vacancies' levels were 0.2 eV from measured ones on average. Any check of this hybrid's levels against measurement, here or in the notes, used r²SCAN's step from the supercell's highest filled level to the valence-band top. None was repeated with the hybrid's own step, which is used here. That step is calculated in our DFT code, and is taken to be the same in VASP."}, "notes": ["Only the nearest neighbours are listed, so longer bonds may be left out.", "The remaining notes are on the crystal's structure and ground state.", "r²SCAN puts Cu's and Ag's filled d levels too high, so such a compound's gap is typically 0.6 to 1.1 eV too narrow, and can close."], "caution": "Some of these results are doubtful; see the notes after them.", "values": {"host_band_gap_eV": 2.13, "stable_charges": [2, 0], "further_charges_may_be_stable": true, "transition_levels": [{"charges": "+2/0", "above_valence_band_eV": 1.14, "below_conduction_band_eV": 0.99}]}, "structure": {"cell": {"a": 6.383, "c": 6.392}, "sites": [["Ag", "2c", "1/3", "2/3", 0], ["Sc", "2d", "1/3", "2/3", 0.5], ["Hf", "1b", 0, 0, 0.5], ["S", "6k", 0.3284, 0, 0.2735]], "relaxed_in": "r²SCAN", "starting_structure": "a calculated one from the Alexandria database"}, "ground_state": {"method": "r²SCAN", "program": "our DFT code", "energy_above_hull_meV_per_atom": 20, "magnetic_order": "none"}, "notes_on_the_results": {"notes": ["The perfect crystal gains by a distortion that a defect or a carrier set off in another calculation, so it is probably unstable at 0 K, and these numbers are for the undistorted form.", "Charges from +2 to 0 were calculated, in a supercell of 66 atoms whose images lie 11.1 Å apart. There, at one mean-value k-point, away from Γ, VASP relaxed eight defect structures with PBEsol, and then, with r²SCAN, the best at each charge that the defect held. A relaxation stops, often at its first step in the second functional, once it is predicted to gain under 4 meV more in the first or 8 meV in the second, and that gain is counted. One that runs out of steps may have up to 50 meV left. The size correction (after Kumagai and Oba) uses a static permittivity of 12 to 29 by axis. Of two sites it is on the one that is lowest at a charge of +2, by 0.01 eV in PBEsol. Its other charges were started only there, and on another site its levels may differ.", "VASP then ran DD-RSH-CAM on three of the defect's structures and on the perfect cell, with the atoms held. Those are the states that were stable in r²SCAN or might become so, and the hybrid hasn't tested any other charge. The valence-band top is the perfect cell's highest level, moved by DD-RSH-CAM's own step from its k-point to the true top, and the gap of 2.1 eV is DD-RSH-CAM's by our DFT code. These values leave out spin–orbit coupling, which narrows the ground state's gap by 0.02 eV. The step from the perfect cell's highest filled level to the valence-band top is 0.16 eV, by two DD-RSH-CAM runs in our DFT code on r²SCAN's structures: the perfect supercell at its one k-point, and the crystal's own cell on a k-mesh. Having only one k-point shifts that level, usually downwards through the exact exchange, and counting the step from it cancels that error. DD-RSH-CAM's share of exact exchange falls from 100% at short range to 12% at long range, which is the inverse of the crystal's electronic permittivity, and is half way between at 0.4 Å. Where a band edge is made of d levels whose shell isn't full, DD-RSH-CAM's gap can be far too wide: by 1 to 3 eV in the monoxides from MnO to NiO (Liu et al., 2020, J. Phys.: Condens. Matter 32, 015502). In our tests it is 0.7 eV too wide in TiO₂, whose shell is empty, and in LiCoO₂, whose cobalt has no moment, it is 6.5 eV where HSE06 gives 4.2.", "As the Fermi level rises through the gap, the defect's charge goes from +2 to 0. (+2/0) lies 1.14 eV above the valence-band top and 0.99 eV below the conduction-band bottom. It takes more than one electron at once (negative U), and there the charge +1 lies 0.52 eV higher. No negative state was found to be stable in the gap.", "Counting from the valence-band top, the study from r²SCAN's energies, in HSE06's gap of 1.9 eV, has (+2/0) at 0.89 eV. That puts (+2/0) 0.97 eV below HSE06's conduction-band bottom.", "At a charge of +2, its nearest Hf (at first 2.55 Å away) moves about 0.4 Å outwards, its 2 nearest Sc (at first 2.59 Å away) move about 0.2 Å outwards, and its 2 nearest Ag (at first 2.77 Å away) move about 0.3 Å outwards. At a charge of 0, one Ag atom nearby moves 1.9 Å, and then has 2 Ag at 2.60 to 3.17 Å, 3 S at 2.64 to 2.80 Å, 1 Sc at 2.95 Å and 1 Hf at 3.16 Å, while one other Ag atom moves 1.8 Å towards the site.", "At a charge of +2 at least one starting structure didn't settle, or rearranged the whole cell, and is left out. No run was made at a negative charge, since the search stops where PBEsol shows no level of the defect's own for more electrons, so such a state isn't ruled out.", "The remaining notes are on the crystal's structure and ground state.", "The crystal's relaxation began in space group C2/m with 11 atoms in the primitive cell, and ended within 0.03 Å of the higher symmetry of space group P-31m."]}, "run_times": {"this_property": ["Our DFT code, r²SCAN DFPT permittivity and Born charges with their ground state (11 atoms, 72 k-points, 7×7×7 k-mesh for the density and further k-points of its own for the field's response): 95 s on 16 vCPUs (AMD EPYC).", "Our DFT code, RPA@r²SCAN dielectric matrix at one q-point with its ground state (11 atoms, 3 k-points, 941 empty bands, 150 eV screening cutoff): 14 s on 16 vCPUs (AMD EPYC).", "Our DFT code, DD-RSH-CAM single point (11 atoms, 81 k-points): 3.1 min on 16 vCPUs (Intel Xeon).", "Our DFT code, DD-RSH-CAM's screened stand-in single point with band energies (11 atoms, 81 k-points, bands at 8 k-points): 2.1 min on 16 vCPUs (AMD EPYC).", "Our DFT code, r²SCAN single point, 2 runs (11 atoms): 7 s (36 k-points) and 14 s (180 k-points) on 4 vCPUs (Intel Xeon).", "Our DFT code, HSE06 single point with band energies (11 atoms, 81 k-points, bands at 8 k-points): 3.6 min on 16 vCPUs (AMD EPYC).", "Our DFT code, r²SCAN single point with band energies (11 atoms, 90 k-points, bands at 4 k-points): 14 s on 4 vCPUs (Intel Xeon).", "Our DFT code, r²SCAN DFPT Γ-point phonons, permittivity and Born charges with their ground state (11 atoms, 72 k-points, 7×7×7 k-mesh for the density and further k-points of its own for the field's response): 1.8 min on 16 vCPUs (AMD EPYC).", "pydefect, finite-size charge corrections, 11 runs: 2 to 3 s each on 4 vCPUs, summing to 24 s.", "Our DFT code, DD-RSH-CAM single point of the perfect supercell for the step to the valence-band top (66 atoms, 1 k-point): 28 s on 16 vCPUs (Intel Xeon).", "Our DFT code, DD-RSH-CAM single point with band edges for the step to the valence-band top (11 atoms, 100 k-points): 22 s on 16 vCPUs (Intel Xeon).", "Its runs, timed or not, include those on the perfect crystal, and the semilocal search for the defect's structures."]}}